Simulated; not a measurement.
{"step": "SiH3CH3* → SiH2CH3* + H*", "covered_by": "CH2CHCH2*, 7 in the cell, or 6.3 a nm²", "face": "CoSi₂(111)", "about": "Part of a network of reactions for the thermal atomic layer deposition of CoSi2 on itself. The slab was cut from the crystal at rev-vdW-DF2's lattice (a = 5.349 Å), and is 10.7 Å thick, with its lowest 50% of atoms held and Si outermost. In rev-vdW-DF2 it had the lowest surface energy of 18 endings of 9 low-index faces that aren't polar, each in its smallest cell, at chemical potentials midway between those of the film's equilibria with its two neighbouring solids. In rev-vdW-DF2's tests of this slab with Cl, CO and an adatom, a finer k-mesh than the energies' moved an energy of adsorption by up to 0.02 eV (1.6%), a wider cell (where the site was the same) by 0.01 eV (1.2%), and more held layers by 0.09 eV (7.5%), where the percentages are of those energies' mean size.", "method": "Plane-wave PAW DFT in our DFT code. rev-vdW-DF2 made the structures and vibrations, from starts that learned potentials proposed, and r²SCAN+rVV10, optB88-vdW and RPBE are single points on those structures. optB88-vdW is close kin to rev-vdW-DF2, so their agreement shows little. RPBE has no dispersion, so it binds large fragments too weakly, to the slab and to each other. A star marks what is adsorbed. Energies are electronic, with no zero-point energy unless they say so. PET-MAD ran with D3 dispersion. The slab is Co36Si72, with its lowest 54 atoms held, in a cell of 1.12 nm² by 30 Å, with a dipole correction. Its k-mesh is 2×2 shifted for structures and 3×3 shifted for energies, which are extrapolated from a Gaussian smearing of 0.2 eV. Each energy had a search for lower electronic states. rev-vdW-DF2's also tested for a magnet, and the other methods have spin only where it found one. In a bond or a structure the slab's atoms are marked (s) and the layer's (l), and z is from the slab's highest atom under the layer alone. Atoms count as bonded within 1.22 times the sum of their covalent radii plus 0.1 Å, and hollows of different stacking aren't told apart. Wavenumbers are with the slab held still, so by the reduced mass the stretch of a bond to one of its atoms is too low, by up to about half where that atom is much the lighter. The layer is held still too, so the stretch of a heavy atom's bond to one of its light atoms can be several times too low. The layer's copies are spectators, and whatever the equation names is added to them. Every structure has that same count, which stay whole on the slab but are arranged anew, and its energy is taken against the layer alone, as its own search arranged it, which needn't be the lowest way. What is added can squeeze the spectators into the rest of a small cell, which can cost more than on a wide face at this coverage. Only a metal atom that is added, bare or in a complex, may bond to spectators, and not if one of its ligands is their like. Any other bond to one counts as another species, and so as another step. Whether such a layer would form, or last at a process's temperature, isn't tested here. Each reactant and product is at its lowest found, in a cell of its own with the whole layer. But SiH3CH3* was sought by landing the free molecule, so a lower form may lie behind a barrier. A path may pass through such a form, and the values still count from the given one.", "the_layer_alone_in_rev-vdW-DF2": {"copies_by_their_bonds": {"C to 1 Si": 5, "C to 1 Co; C to 1 Si (×2)": 2}, "it_rebuilds_the_face": "It moves atoms of the slab by up to about 0.9 Å."}, "search": "The learned potential PET-MAD began 18 scans and 40 guesses with the bonds half made, tried tops in 112 further arrangements of the spectators, and refined the lowest. DFT tried 1 of its lowest paths, and a lower one may exist. Moves between sites, of the spectators too, are taken to be faster than the step.", "known_errors": ["Against 15 barriers of small molecules on Ru, Rh, Ir and NiAl, derived from measurements (three are those of functionals that match molecular beams, one of them RPBE), the mean absolute error was 0.41 eV (46% of the mean size) in rev-vdW-DF2, 0.50 (55%) in r²SCAN+rVV10, 0.35 (39%) in optB88-vdW and 0.16 (18%) in RPBE. On average rev-vdW-DF2 put the 7 from the gas 0.56 eV (77%) too low, the 5 splittings on the surface 0.29 eV (31%) too low and the 3 recombinations 0.28 eV (22%) too high. In rev-vdW-DF2, 29 differences between them of over 0.2 eV (0.87 on average) were 58% off, and 86% had the right sign. So rev-vdW-DF2 missed our pass mark (0.2 eV and 25%, with differences under 50% off and 85% right in sign). RPBE met it. Trends between faces are barely tested. No measured case had a halogen, a precursor or a large ligand, or was on Mo or a silicide.", "That check is of clean faces. Among spectators only two values were checked, water's binding among O on Ru and CO's barrier to burning among O on Rh (with 0.44 of a layer, against the measured 0.5), and the mean absolute error was 0.18 eV (20% of the mean size) in rev-vdW-DF2, 0.33 (37%) in r²SCAN+rVV10, 0.18 (21%) in optB88-vdW and 0.27 (30%) in RPBE. These are too few for a pass.", "A lower arrangement may exist. A fragment that is no step's reactant has seldom had such a start.", "Of 161 random states and tops on covered faces, a search twice as long from another seed found one lower by over 0.1 eV for 29 (18%), by 1.12 eV at most, and only a higher one for 25. It found one for 1 of the 2 that had none.", "In 14 random cases with no spin in the narrower cells, VASP's r²SCAN+rVV10 gave the saddles' heights over their two ends within 0.008 eV of this program's on average (1.0% of their mean size), and 0.04 eV at worst."], "outcome": "In DFT a rough band between a minimum of the reactants and one of the products showed no saddle above both, so the top is the highest minimum on it.", "top_above_the_reactants_eV": {"covered": {"rev-vdW-DF2": 2.16, "r²SCAN+rVV10": 2.34, "optB88-vdW": 2.13, "RPBE": 2.69, "range": "0.56 eV, 24% of their mean size (0.21 eV without RPBE)"}, "clean": {"r²SCAN+rVV10": 0.24, "optB88-vdW": 0.5, "RPBE": 0.54}}, "top_above_the_free_molecule_eV": {"covered": {"rev-vdW-DF2": 1.82, "r²SCAN+rVV10": 2.0, "optB88-vdW": 1.67, "RPBE": 2.82, "range": "1.15 eV, 55% of their mean size (0.33 eV without RPBE)", "signs": "agree"}, "clean": {"r²SCAN+rVV10": -0.04, "optB88-vdW": 0.16, "RPBE": 0.68}}, "top_above_the_products_eV": {"covered": {"rev-vdW-DF2": 1.53, "r²SCAN+rVV10": 1.81, "optB88-vdW": 1.56, "RPBE": 1.58, "range": "0.28 eV, 17% of their mean size (0.28 eV without RPBE)"}, "clean": {"r²SCAN+rVV10": 1.47, "optB88-vdW": 1.29, "RPBE": 1.26}}, "reaction_energy_eV": {"covered": {"rev-vdW-DF2": 0.63, "r²SCAN+rVV10": 0.53, "optB88-vdW": 0.57, "RPBE": 1.11, "range": "0.58 eV, 82% of their mean size (0.10 eV without RPBE)", "signs": "agree"}, "clean": {"rev-vdW-DF2": -0.95, "r²SCAN+rVV10": -1.23, "optB88-vdW": -0.78, "RPBE": -0.72}}, "rise_of_the_top_from_the_clean_face_eV": {"r²SCAN+rVV10": 2.04, "optB88-vdW": 1.51, "RPBE": 2.15, "signs": "agree"}, "rates": {"about": "By transition-state theory, at kT/h over the highest in free energy of the top and the two sides, with no tunnelling, diffusion or count of equivalent paths. Where two fragments meet, a constant is per site, and is to be multiplied by both coverages. The adsorbate's atoms vibrate harmonically on a rigid slab, with imaginary modes and those under 50 cm⁻¹ raised to that, which understates the entropy of what is loosely bound. They leave out the layer's own vibrations and the entropy of its arrangements.", "°C": [200, 300, 400], "forward": {"rev-vdW-DF2_zero_point_change_to_the_top_eV": 0.0, "rev-vdW-DF2_prefactor_over_the_top_at_300_°C_per_s": "4.8e+11", "log10_rate_constant_per_s": {"rev-vdW-DF2": [-11.3, -7.2, -4.4], "r²SCAN+rVV10": [-13.2, -8.9, -5.8], "optB88-vdW": [-11.0, -7.0, -4.2], "RPBE": [-16.9, -11.9, -8.4], "range": [5.9, 4.9, 4.2], "range_without_RPBE": [2.2, 1.9, 1.6]}}, "backward": {"rev-vdW-DF2_zero_point_change_to_the_top_eV": 0.0, "rev-vdW-DF2_prefactor_over_the_top_at_300_°C_per_s": "2.3e+14", "log10_rate_constant_per_s": {"rev-vdW-DF2": [-2.0, 1.0, 3.1], "r²SCAN+rVV10": [-5.0, -1.5, 1.0], "optB88-vdW": [-2.3, 0.7, 2.8], "RPBE": [-2.5, 0.5, 2.7], "range": [3.0, 2.5, 2.1], "range_without_RPBE": [3.0, 2.5, 2.1]}}, "from_the_gas": {"about": "Of an ideal gas that is trapped at every collision, and then either leaves or takes this step, on 15 sites a nm². It assumes a free way to where the path begins, which may be a ready hole in the layer, so the real chance may be orders of magnitude lower.", "collisions_per_site_and_s_at_10_Pa": [12000.0, 11000.0, 10000.0], "log10_chance_per_collision_if_the_way_in_is_free": {"rev-vdW-DF2": [-23.0, -19.4, -16.8], "r²SCAN+rVV10": [-25.0, -21.0, -18.2], "optB88-vdW": [-21.5, -18.1, -15.7], "RPBE": [-33.8, -28.3, -24.4], "range": [12.3, 10.2, 8.7], "range_without_RPBE": [3.5, 2.9, 2.5]}}}, "in_rev-vdW-DF2": {"apart": {"SiH3CH3*": "it lies clear of the slab", "SiH2CH3*": "Si to 1 Co and 1 Si; H to 1 Co", "H*": "H to 1 Co"}, "along_the_path": {"before": {"eV_against_the_top_on_the_structures_mesh": -2.09, "parting_Si5–H8_Å": 1.49, "bonded": "it lies clear of the slab"}, "top": {"eV_against_the_top_on_the_structures_mesh": 0.0, "parting_Si5–H8_Å": 2.7, "bonded": "H to 1 Si"}, "after": {"eV_against_the_top_on_the_structures_mesh": 0.0, "parting_Si5–H8_Å": 2.7, "bonded": "H to 1 Si"}}, "at_the_top": {"bonds_to_the_slab_Å": {"H8–Si(s)": [1.53]}, "own_bonds_Å": {"C1–H2": 1.1, "C1–H3": 1.1, "C1–H4": 1.1, "C1–Si5": 1.88, "Si5–H6": 1.49, "Si5–H7": 1.5}, "bader_charge_e": -0.37, "bader_charges_e": {"C1": -0.72, "H2": 0.03, "H3": 0.03, "H4": 0.02, "Si5": 2.15, "H6": -0.64, "H7": -0.65, "H8": -0.59}, "work_function_eV": {"the_layer_alone": 4.17, "with_it": 3.87}, "wavenumbers_cm-1": "73 85 89 116 165 189 324 596 629 668 788 809 861 895 956 1219 1395 1407 1741 2099 2155 2935 3011 3050", "to_the_nearest_spectators_Å": ["Si5–H(l) 2.04", "H8–H(l) 2.10", "H2–H(l) 2.21"], "structure_Å": "C1 0.00 0.00 4.88; H2 0.89 0.64 4.85; H3 -0.87 0.57 4.54; H4 -0.18 -0.29 5.93; Si5 0.28 -1.57 3.89; H6 1.67 -2.08 4.09; H7 -0.71 -2.62 4.32; H8 0.74 -0.53 1.45; Si(s) 0.24 -0.31 0.02; H(l) -0.03 -2.04 1.93; H(l) 2.55 0.45 1.90; H(l) 1.13 1.60 2.89"}}, "notes": ["The two faces' tops are bound in unlike ways, so their difference includes a change of path.", "In RPBE the reactant lies above the free molecule at this structure, so barriers and rates from that state mean little there."], "notes_on_the_results": {"doubts": ["SiH3CH3*, with the layer, moves an atom of the slab by about 0.93 Å, so it doesn't simply lie on the face as that was cut.", "SiH2CH3*, with the layer, moves an atom of the slab by about 0.88 Å, so it doesn't simply lie on the face as that was cut.", "H*, with the layer, moves an atom of the slab by about 0.91 Å, so it doesn't simply lie on the face as that was cut.", "The top, with the layer, moves an atom of the slab by about 0.87 Å, so it doesn't simply lie on the face as that was cut."]}, "run_times": ["a search for a fragment's layers with the learned potential PET-MAD (196 atoms): 9,457 s on 16 vCPUs (AMD EPYC).", "anneals by molecular dynamics, and relaxations with a learned potential, and not DFT (164 atoms): 122 s on one shared H100.", "relaxations with a learned potential, and not DFT (164 atoms): 2 s on one shared H100.", "rev-vdW-DF2 relaxation of a slab in our DFT code, 5 runs (164 atoms): 166 to 270 s each on 16 vCPUs (AMD EPYC).", "rev-vdW-DF2 single point on a slab in our DFT code, with a search for lower electronic states, 3 runs (164 to 172 atoms): 62 to 554 s each on 16 vCPUs (AMD EPYC).", "a search for a fragment's poses with the learned potential PET-MAD (116 atoms): 363 s on 16 vCPUs (AMD EPYC).", "a search for a step's saddles with the learned potential PET-MAD, 2 runs (116 to 172 atoms): 3,628 to 5,136 s each on 16 vCPUs (AMD EPYC, Intel Xeon).", "a search for a fragment's poses among spectators with the learned potential PET-MAD (172 atoms): 2,251 s on 16 vCPUs (AMD EPYC).", "rev-vdW-DF2 search for a saddle and its ends in our DFT code, with the learned potential PET-MAD choosing the steps (172 atoms): 1,850 s on 16 vCPUs (AMD EPYC).", "r²SCAN+rVV10 single point on a slab in our DFT code, with a search for lower electronic states, 2 runs (164 to 172 atoms): 266 to 289 s each on 16 vCPUs (AMD EPYC).", "optB88-vdW single point on a slab in our DFT code, with a search for lower electronic states, 2 runs (164 to 172 atoms): 59 to 96 s each on 16 vCPUs (AMD EPYC).", "RPBE single point on a slab in our DFT code, with a search for lower electronic states, 2 runs (164 to 172 atoms): 72 to 130 s each on 16 vCPUs (AMD EPYC, Intel Xeon).", "rev-vdW-DF2 force constants of an adsorbate by finite differences in our DFT code, 2 runs (172 atoms): 836 to 1,030 s each on 16 vCPUs (Intel Xeon)."]}